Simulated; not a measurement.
{"series": "Permittivity and gap: rutile TiO₂ with n times 1 Ga for Ti and 1 V for Ti, in the lowest arrangement found, stress-free", "what_changes": "the share", "about": "These values are gathered from the members' own records, and the series may have further members that aren't given here. A pair of members is compared in the methods that have both. The methods disagree on it if two put it in opposite orders, each by more than any stated margin, and it's otherwise too close to tell if one is within that margin. Signs are counted likewise. A percentage is null where the mean size is within the margin. Agreement between methods doesn't show that they're right.", "quantities": [{"quantity": "1000 over the mean static permittivity", "methods_and_checks": [{"for": ["n = 0"], "about": "DFT in VASP at 0 K, in small ordered cells, from structures that the learned potential PET-MAD proposed. Each functional has its own relaxations. A ferroelectric cell's permittivity is that of one frozen domain. So a dopant or strain that makes it more polar can lower it here, and yet raise it at room temperature, by bringing the Curie point nearer. No such permittivity has a check against measurements. Of the checks against measurements that bear on such cells, r²SCAN+rVV10 passed 1 and missed 2, as the members' records say. Undoped rutile TiO₂ is much too soft here. Its permittivity in r²SCAN+rVV10 is about 270 along a and 440 along c, against a measured 90 and 167 at room temperature, and 115 and 251 at 4 K (Samara and Peercy). So it probably turns polar too readily with strain or dopants. In PBEsol even the stress-free crystal distorts, by its vibration at (½, ½, ¼), which the real one doesn't."}, {"for": ["n = 1 in 16 formula units, Ti₁₄GaVO₃₂", "n = 1 in 8 formula units, Ti₆GaVO₁₆"], "about": "DFT in VASP at 0 K, in small ordered cells, from structures that the learned potential PET-MAD proposed. Each functional has its own relaxations. A ferroelectric cell's permittivity is that of one frozen domain. So a dopant or strain that makes it more polar can lower it here, and yet raise it at room temperature, by bringing the Curie point nearer. No such permittivity has a check against measurements. Of the checks against measurements that bear on such cells, r²SCAN+rVV10 passed 1 and missed 3, as the members' records say. It missed the check of changes with doping and alloying. A doped cell is one arrangement in one shape of cell, either of which can decide the sign of a change. Undoped rutile TiO₂ is much too soft here. Its permittivity in r²SCAN+rVV10 is about 270 along a and 440 along c, against a measured 90 and 167 at room temperature, and 115 and 251 at 4 K (Samara and Peercy). So it probably turns polar too readily with strain or dopants. In PBEsol even the stress-free crystal distorts, by its vibration at (½, ½, ¼), which the real one doesn't."}], "members": [{"member": "n = 0", "note": "Its own record lists a doubt.", "r²SCAN+rVV10": 3.1, "PBEsol": 2.1, "LDA": 4.1}, {"member": "n = 1 in 16 formula units, Ti₁₄GaVO₃₂", "note": "By formal charges, its ions' shifts give a polarisation in µC/cm² of 8.3 in r²SCAN+rVV10, 9.5 in PBEsol and 7.6 in the LDA. Its own record lists a doubt.", "r²SCAN+rVV10": 5.8, "PBEsol": 4.1, "LDA": 6.5}, {"member": "n = 1 in 8 formula units, Ti₆GaVO₁₆", "note": "By formal charges, its ions' shifts give a polarisation in µC/cm² of 13.6 in r²SCAN+rVV10, 13.9 in PBEsol and 13.4 in the LDA. Its own record lists a doubt.", "r²SCAN+rVV10": 16.2, "PBEsol": 15.3, "LDA": 15.1}], "agreement": {"margin": 0.4, "all methods": {"on_each_member's_sign": {"agree": 3, "disagree": 0}, "on_each_pair's_order": {"agree": 3, "disagree": 0}}, "PBEsol against r²SCAN+rVV10": {"on_each_member's_sign": {"agree": 3, "disagree": 0}, "on_each_pair's_order": {"agree": 3, "disagree": 0}, "mean_difference": -1.2, "mean_absolute_difference_as_percent_of_the_mean_size": 14.3, "mean_absolute_difference_in_changes_between_members_as_percent_of_their_mean_size": 6.1}, "LDA against r²SCAN+rVV10": {"on_each_member's_sign": {"agree": 3, "disagree": 0}, "on_each_pair's_order": {"agree": 3, "disagree": 0}, "mean_difference": 0.2, "mean_absolute_difference_as_percent_of_the_mean_size": 11.2, "mean_absolute_difference_in_changes_between_members_as_percent_of_their_mean_size": 16.0}}}, {"quantity": "the permittivity between fields of ±1 MV/cm along the most polarisable axis", "methods_and_checks": [{"for": ["n = 0"], "about": "DFT in VASP at 0 K, in small ordered cells, from structures that the learned potential PET-MAD proposed. Each functional has its own relaxations. Of the checks against measurements that bear on such cells, r²SCAN+rVV10 passed none and missed 1, as the members' records say."}, {"for": ["n = 1 in 16 formula units, Ti₁₄GaVO₃₂", "n = 1 in 8 formula units, Ti₆GaVO₁₆"], "about": "DFT in VASP at 0 K, in small ordered cells, from structures that the learned potential PET-MAD proposed. Each functional has its own relaxations. Of the checks against measurements that bear on such cells, r²SCAN+rVV10 passed none and missed 1, as the members' records say. A doped cell is one arrangement in one shape of cell, either of which can decide the sign of a change."}], "members": [{"member": "n = 0", "note": "Its own record lists a doubt.", "r²SCAN+rVV10": 304.0, "PBEsol": 415.0, "LDA": 272.0}, {"member": "n = 1 in 16 formula units, Ti₁₄GaVO₃₂", "note": "Its own record lists a doubt.", "r²SCAN+rVV10": 164.0, "PBEsol": 217.0, "LDA": 162.0}, {"member": "n = 1 in 8 formula units, Ti₆GaVO₁₆", "note": "Its own record lists a doubt.", "r²SCAN+rVV10": 67.2, "PBEsol": 74.5, "LDA": 71.2}], "agreement": {"margin": 8.2, "all methods": {"on_each_member's_sign": {"agree": 3, "disagree": 0}, "on_each_pair's_order": {"agree": 3, "disagree": 0}}, "PBEsol against r²SCAN+rVV10": {"on_each_member's_sign": {"agree": 3, "disagree": 0}, "on_each_pair's_order": {"agree": 3, "disagree": 0}, "mean_difference": 57.1, "mean_absolute_difference_as_percent_of_the_mean_size": 32.0, "mean_absolute_difference_in_changes_between_members_as_percent_of_their_mean_size": 43.8}, "LDA against r²SCAN+rVV10": {"on_each_member's_sign": {"agree": 3, "disagree": 0}, "on_each_pair's_order": {"agree": 3, "disagree": 0}, "mean_difference": -10.0, "mean_absolute_difference_as_percent_of_the_mean_size": 7.1, "mean_absolute_difference_in_changes_between_members_as_percent_of_their_mean_size": 15.2}}}, {"quantity": "the gap, in eV", "methods_and_checks": [{"for": ["n = 0"], "about": "DFT in VASP at 0 K, in small ordered cells, from structures that the learned potential PET-MAD proposed. Each functional has its own relaxations, but for the hybrids and any G₀W₀, which are on the r²SCAN+rVV10 structures. Of the checks against measurements that bear on such cells, HSE06 passed 1 and missed none, as the members' records say."}, {"for": ["n = 1 in 16 formula units, Ti₁₄GaVO₃₂", "n = 1 in 8 formula units, Ti₆GaVO₁₆"], "about": "DFT in VASP at 0 K, in small ordered cells, from structures that the learned potential PET-MAD proposed. Each functional has its own relaxations, but for the hybrids and any G₀W₀, which are on the r²SCAN+rVV10 structures. Of the checks against measurements that bear on such cells, HSE06 passed 1 and missed none, as the members' records say. A doped cell is one arrangement in one shape of cell, either of which can decide the sign of a change."}], "members": [{"member": "n = 0", "note": "Its own record lists a doubt.", "r²SCAN+rVV10": 2.21, "PBEsol": 1.87, "LDA": 1.84, "HSE06": 3.4, "dielectric-dependent hybrid": 3.0, "G₀W₀": 3.56}, {"member": "n = 1 in 16 formula units, Ti₁₄GaVO₃₂", "note": "Its own record lists a doubt.", "r²SCAN+rVV10": 1.87, "PBEsol": 1.62, "LDA": 1.54, "HSE06": 3.02, "dielectric-dependent hybrid": 2.73}, {"member": "n = 1 in 8 formula units, Ti₆GaVO₁₆", "note": "Its own record lists a doubt.", "r²SCAN+rVV10": 2.0, "PBEsol": 1.75, "LDA": 1.66, "HSE06": 3.12, "dielectric-dependent hybrid": 2.93}], "agreement": {"margin": 0.02, "all methods": {"on_each_member's_sign": {"agree": 3, "disagree": 0}, "on_each_pair's_order": {"agree": 3, "disagree": 0}}, "PBEsol against r²SCAN+rVV10": {"on_each_member's_sign": {"agree": 3, "disagree": 0}, "on_each_pair's_order": {"agree": 3, "disagree": 0}, "mean_difference": -0.28, "mean_absolute_difference_as_percent_of_the_mean_size": 13.8, "mean_absolute_difference_in_changes_between_members_as_percent_of_their_mean_size": 26.5}, "LDA against r²SCAN+rVV10": {"on_each_member's_sign": {"agree": 3, "disagree": 0}, "on_each_pair's_order": {"agree": 3, "disagree": 0}, "mean_difference": -0.347, "mean_absolute_difference_as_percent_of_the_mean_size": 17.1, "mean_absolute_difference_in_changes_between_members_as_percent_of_their_mean_size": 11.8}, "HSE06 against r²SCAN+rVV10": {"on_each_member's_sign": {"agree": 3, "disagree": 0}, "on_each_pair's_order": {"agree": 3, "disagree": 0}, "mean_difference": 1.15, "mean_absolute_difference_as_percent_of_the_mean_size": 56.9, "mean_absolute_difference_in_changes_between_members_as_percent_of_their_mean_size": 20.6}, "dielectric-dependent hybrid against r²SCAN+rVV10": {"on_each_member's_sign": {"agree": 3, "disagree": 0}, "on_each_pair's_order": {"agree": 3, "disagree": 0}, "mean_difference": 0.86, "mean_absolute_difference_as_percent_of_the_mean_size": 42.4, "mean_absolute_difference_in_changes_between_members_as_percent_of_their_mean_size": 41.2}}}]}